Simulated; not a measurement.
{"material": "amorphous SiO₂/largely crystalline HfO₂ with an oxide layer of 75% Ho and 25% Gd", "family": "dipole layers between amorphous silica and largely crystalline hafnia", "design": {"dopant": "Ho", "codopant": "Gd", "share": 25}, "added_cations_1e14_per_cm2": {"Gd": 1.81, "Ho": 5.44}, "method": "Learned potentials made this structure. NEP89 quenched the two films, and PET-MAD relaxed them, and then, with every mass set to 25 u, melted the middle of the stack at 5000 K, held it at 3200 K for 4.5 ps, cooled it to 1400 K in 9 ps and then to 100 K, and relaxed it. r²SCAN in VASP at 420 eV (PAW, Γ point, dipole correction) then relaxed it for up to 12 steps, towards 0.12 eV/Å. Atoms tagged 0 stayed where the potentials put them, and those tagged 2 moved as one body. A threshold shift is the vacuum step of a blank, which is the same stack with a layer of HfO₂, less this stack's. The learned potential is poor for open 4f shells, so it melted Y in place of Gd, and only the DFT relaxation tells the two apart. There Gd is trivalent, with its 4f electrons held in the core, so their levels are left out of the gap. The learned potential is poor for open 4f shells, so it melted Y in place of Ho, and only the DFT relaxation tells the two apart. There Ho is trivalent, with its 4f electrons held in the core, so their levels are left out of the gap. Our DFT code has no PAW file of Eu, Gd or Yb with 4f in the core, so VASP calculated these cells. The undoped ones are our DFT code's.", "check_against_measurements": "This method missed its check: for six elements, differences between mean shifts were 0.32 V off, where 0.25 was allowed and predicting no change gives 0.44. That supports a large change's direction, and not its size. The other quantities are unchecked. Measured with Gd alone, in other stacks: about −0.35 V from a cap of unknown dose, though +0.11 V without the gate's silicon overlayer (Caraveo-Frescas et al., Applied Physics Letters, 2012). No measured shift was compared for Ho.", "limits": "There is no silicon channel, gate metal or fixed charge, and the layer was put at the interface by hand. The potentials have no explicit long-range electrostatics. PET-MAD's energies favour large dipoles more than r²SCAN's do, so it probably exaggerates differences between layers. The slab's free faces can set its gap. The melt's height is fixed by an assumed volume for each oxide, which the added thickness mostly repeats.", "note": "This is one small glass. Its step scatters from glass to glass by 0.6 to 1.2 V, depending on the layer, so only the mean of many is a prediction. A state's shares are of its weight inside VASP's PAW spheres, and another division would give other shares.", "caution": "Some of these results are doubtful; see the notes after them.", "zero_of_the_shifts": "The blank only adds HfO₂ to HfO₂, which should shift nothing, yet its vacuum step lies 0.26 ± 0.05 V from that of the stack with no layer, for an unknown cause. So the zero of these shifts is unsure by about that much, and those from the blank were mostly more negative than the measured ones. This layer's mean shift is negative from the blank and positive from the stack with no layer, so the calculation doesn't show which way it moves a threshold.", "threshold_shift_of_all_cells_V": {"mean": -0.245, "standard_error": 0.076, "cells": 127, "mean_from_the_stack_with_no_layer": 0.015}, "r2SCAN": {"vacuum_step_hafnia_less_silica_eV": -1.225, "slab_gap_eV": 3.625, "highest_filled_state_shares": {"O": 0.87, "Si": 0.0, "Hf": 0.05, "Ho": 0.08, "Gd": 0.0}, "lowest_empty_state_shares": {"O": 0.15, "Si": 0.0, "Hf": 0.85, "Ho": 0.0, "Gd": 0.0}, "threshold_shift_V": 0.199, "largest_force_left_eV_per_angstrom": 0.224, "dopants": {"Gd": {"effective_coordination_number": 4.96, "oxygen_bond_angstrom": 2.287, "share_of_its_oxygens_on_Si": 0.27, "share_of_its_oxygens_on_Hf": 0.73}, "Ho": {"effective_coordination_number": 5.35, "oxygen_bond_angstrom": 2.242, "share_of_its_oxygens_on_Si": 0.32, "share_of_its_oxygens_on_Hf": 0.68}}, "Si_O_Si_bridges": 42, "oxygens_on_one_Si": 11, "O_O_bonds": 0}, "structure_from_the_learned_potentials": {"cell_angstrom": [10.5, 10.5, 29.0], "elements": "O Si O Si O O O O O O Si O Si O O O O Si O Si O O O Si O O Si O O O O Si Si Si O O Si O Si O O O O O O O Si Si Si O Si O Si Si O Si O O O O Si O Si Si O O O O O O Si O O Hf O O O O O O O Hf O O Hf O O Hf Hf Hf Hf O O O O O Hf O O O O O Hf O Hf Hf Hf O Hf O Hf Hf O O O Hf O Hf Hf O O O O Hf O O O O O O Hf O O Hf O O Hf O O Hf Hf O O O O O O O O Ho Ho O Ho O O O Ho Ho Gd O O Gd Ho O", "tags": "10001100010110110101101110011001111100011100111000100111100001000000010011211212221112221112221121211221212112211211211221221222211222112112221111111111111111111111", "positions_angstrom": [[0.88, 3.019, 10.285], [8.499, 0.38, 6.357], [6.005, 5.307, 7.949], [9.253, 5.872, 6.892], [9.088, 3.62, 14.93], [0.215, 7.483, 10.407], [2.183, 1.842, 8.138], [8.112, 10.235, 7.8], [0.698, 2.908, 6.217], [6.258, 8.864, 9.066], [9.8, 2.844, 7.064], [4.958, 6.977, 14.264], [1.0, 1.772, 9.266], [5.594, 0.103, 7.33], [5.374, 2.47, 11.693], [6.146, 0.084, 12.263], [1.512, 9.627, 7.806], [6.618, 7.9, 10.324], [10.091, 1.973, 8.401], [9.268, 7.202, 9.73], [4.473, 4.043, 9.836], [7.318, 10.379, 5.345], [6.451, 0.92, 9.735], [4.39, 3.751, 11.447], [4.021, 0.384, 10.669], [7.854, 5.862, 6.06], [1.434, 7.113, 6.043], [1.369, 0.485, 10.211], [2.794, 8.699, 9.753], [1.994, 0.681, 5.777], [9.397, 4.352, 7.43], [2.616, 10.029, 10.719], [10.021, 2.663, 13.955], [1.389, 3.752, 11.62], [10.271, 6.7, 13.082], [8.078, 9.043, 16.096], [5.011, 2.874, 6.142], [5.503, 6.865, 5.842], [4.252, 7.87, 5.85], [6.739, 6.262, 10.226], [5.883, 4.494, 14.642], [0.481, 3.522, 12.926], [9.069, 6.907, 8.155], [4.816, 9.271, 5.134], [8.251, 8.234, 10.421], [4.788, 5.04, 12.314], [7.589, 4.987, 10.77], [2.5, 8.381, 8.198], [2.096, 2.129, 6.533], [8.59, 2.023, 6.334], [4.696, 5.38, 13.964], [5.71, 4.23, 5.561], [5.738, 3.947, 8.825], [0.129, 6.352, 11.616], [9.173, 5.698, 10.596], [5.509, 0.942, 11.085], [1.341, 5.34, 11.324], [1.685, 7.072, 7.662], [0.053, 6.23, 5.924], [9.991, 10.393, 6.051], [1.025, 9.971, 6.276], [7.125, 3.825, 9.713], [6.66, 10.376, 8.512], [6.28, 5.552, 6.348], [3.852, 8.416, 7.316], [5.303, 1.534, 5.26], [3.381, 3.003, 6.108], [5.571, 2.79, 7.686], [1.128, 8.597, 5.448], [8.832, 1.913, 13.128], [5.718, 0.02, 5.707], [2.946, 6.941, 5.357], [7.772, 6.587, 15.312], [6.344, 7.828, 15.798], [6.415, 9.223, 22.046], [1.197, 3.778, 16.418], [2.582, 8.246, 18.77], [6.412, 3.976, 22.048], [10.257, 3.162, 18.999], [8.165, 3.65, 23.859], [8.165, 8.901, 23.86], [4.663, 5.09, 22.341], [9.733, 9.452, 13.81], [1.17, 0.408, 20.112], [9.785, 1.369, 19.642], [9.913, 9.224, 22.043], [1.171, 1.208, 23.806], [8.163, 10.339, 22.333], [1.161, 4.39, 18.185], [3.02, 1.32, 19.717], [7.332, 3.375, 13.965], [9.917, 1.25, 21.852], [4.665, 1.208, 23.806], [2.911, 3.977, 22.048], [4.501, 8.932, 16.514], [10.011, 0.28, 18.017], [4.665, 10.338, 22.334], [4.789, 7.706, 19.919], [1.162, 3.648, 23.866], [8.181, 5.201, 20.096], [8.025, 7.708, 19.827], [6.414, 6.5, 21.857], [2.913, 7.754, 23.438], [6.15, 0.011, 18.111], [2.913, 2.501, 23.433], [4.446, 3.945, 18.249], [9.914, 2.504, 23.434], [4.9, 2.467, 19.556], [1.18, 9.52, 17.903], [1.159, 8.901, 23.86], [1.164, 5.088, 22.341], [9.754, 6.654, 19.737], [3.287, 4.819, 14.45], [2.916, 1.254, 21.846], [8.18, 0.069, 20.213], [3.065, 6.571, 19.769], [4.66, 3.648, 23.862], [6.409, 6.465, 19.597], [4.547, 9.105, 18.444], [9.917, 3.973, 22.047], [8.157, 1.211, 23.804], [1.171, 5.68, 20.136], [1.17, 6.46, 23.81], [1.162, 10.34, 22.333], [6.266, 4.92, 18.142], [2.918, 6.504, 21.854], [2.912, 9.228, 22.051], [9.913, 6.5, 21.856], [8.166, 6.46, 23.812], [0.987, 8.959, 16.035], [6.404, 1.178, 19.727], [6.412, 1.25, 21.848], [4.665, 8.898, 23.86], [6.415, 7.752, 23.438], [6.043, 9.449, 14.581], [9.947, 5.635, 17.994], [9.914, 7.756, 23.436], [4.635, 5.215, 20.201], [3.294, 0.708, 14.671], [6.412, 2.503, 23.431], [8.166, 5.09, 22.339], [4.664, 6.457, 23.816], [3.008, 0.189, 18.053], [4.608, 10.483, 20.222], [3.033, 5.448, 18.08], [6.325, 7.736, 17.9], [10.323, 8.282, 18.735], [2.456, 9.543, 12.264], [5.616, 8.096, 11.51], [1.291, 10.183, 14.184], [5.031, 0.633, 15.933], [2.902, 3.249, 11.891], [4.611, 8.943, 13.073], [6.714, 1.68, 14.847], [2.519, 3.087, 19.025], [0.601, 1.683, 14.638], [7.83, 0.009, 13.819], [9.605, 7.664, 15.029], [8.345, 4.13, 18.023], [7.595, 4.424, 12.24], [4.286, 2.74, 16.691], [2.624, 2.92, 15.121], [8.21, 9.254, 18.243], [7.87, 2.264, 18.964]]}, "structure_after_r2SCAN": {"cell_angstrom": [10.5, 10.5, 29.0], "elements": "O Si O Si O O O O O O Si O Si O O O O Si O Si O O O Si O O Si O O O O Si Si Si O O Si O Si O O O O O O O Si Si Si O Si O Si Si O Si O O O O Si O Si Si O O O O O O Si O O Hf O O O O O O O Hf O O Hf O O Hf Hf Hf Hf O O O O O Hf O O O O O Hf O Hf Hf Hf O Hf O Hf Hf O O O Hf O Hf Hf O O O O Hf O O O O O O Hf O O Hf O O Hf O O Hf Hf O O O O O O O O Ho Ho O Ho O O O Ho Ho Gd O O Gd Ho O", "tags": "10001100010110110101101110011001111100011100111000100111100001000000010011211212221112221112221121211221212112211211211221221222211222112112221111111111111111111111", "positions_angstrom": [[0.872, 2.948, 10.328], [8.499, 0.38, 6.357], [6.005, 5.307, 7.949], [9.253, 5.872, 6.892], [9.069, 3.5, 15.018], [0.23, 7.486, 10.375], [2.183, 1.842, 8.138], [8.112, 10.235, 7.8], [0.698, 2.908, 6.217], [6.273, 8.863, 9.051], [9.8, 2.844, 7.064], [5.066, 6.974, 14.086], [0.999, 1.738, 9.266], [5.594, 0.103, 7.33], [5.372, 2.463, 11.673], [6.287, 0.112, 12.224], [1.512, 9.627, 7.806], [6.614, 7.917, 10.328], [10.091, 1.973, 8.401], [9.267, 7.226, 9.72], [4.432, 3.998, 9.782], [7.318, 10.379, 5.345], [6.42, 0.944, 9.701], [4.388, 3.733, 11.39], [4.049, 0.306, 10.792], [7.854, 5.862, 6.06], [1.434, 7.113, 6.043], [1.404, 0.448, 10.193], [2.828, 8.673, 9.736], [1.994, 0.681, 5.777], [9.397, 4.352, 7.43], [2.623, 9.971, 10.716], [10.068, 2.606, 14.003], [1.385, 3.721, 11.631], [10.287, 6.601, 13.021], [8.152, 8.976, 15.805], [5.011, 2.874, 6.142], [5.503, 6.865, 5.842], [4.252, 7.87, 5.85], [6.755, 6.277, 10.25], [5.883, 4.441, 14.472], [0.54, 3.491, 12.985], [9.069, 6.907, 8.155], [4.816, 9.271, 5.134], [8.254, 8.251, 10.421], [4.835, 5.054, 12.165], [7.608, 4.996, 10.762], [2.5, 8.381, 8.198], [2.096, 2.129, 6.533], [8.59, 2.023, 6.334], [4.737, 5.4, 13.804], [5.71, 4.23, 5.561], [5.738, 3.947, 8.825], [0.144, 6.316, 11.543], [9.188, 5.704, 10.564], [5.549, 0.929, 11.089], [1.345, 5.29, 11.266], [1.685, 7.072, 7.662], [0.053, 6.23, 5.924], [9.991, 10.393, 6.051], [1.025, 9.971, 6.276], [7.116, 3.835, 9.715], [6.66, 10.376, 8.512], [6.28, 5.552, 6.348], [3.852, 8.416, 7.316], [5.303, 1.534, 5.26], [3.381, 3.003, 6.108], [5.571, 2.79, 7.686], [1.128, 8.597, 5.448], [8.876, 1.921, 13.121], [5.718, 0.02, 5.707], [2.946, 6.941, 5.357], [7.86, 6.461, 15.226], [6.417, 7.751, 15.56], [6.438, 9.105, 21.62], [1.227, 3.718, 15.993], [2.615, 8.17, 18.47], [6.435, 3.858, 21.621], [10.298, 3.04, 18.505], [8.188, 3.532, 23.432], [8.187, 8.783, 23.433], [4.685, 4.972, 21.915], [9.79, 9.361, 13.631], [1.202, 0.293, 19.671], [9.786, 1.303, 19.232], [9.936, 9.106, 21.616], [1.194, 1.09, 23.38], [8.186, 10.221, 21.906], [1.2, 4.288, 17.774], [3.067, 1.236, 19.308], [7.351, 3.306, 13.883], [9.939, 1.131, 21.425], [4.688, 1.09, 23.379], [2.934, 3.859, 21.622], [4.511, 8.813, 16.2], [9.998, 0.165, 17.662], [4.688, 10.22, 21.907], [4.812, 7.546, 19.538], [1.184, 3.53, 23.44], [8.213, 5.09, 19.708], [8.062, 7.567, 19.452], [6.437, 6.382, 21.43], [2.936, 7.636, 23.011], [6.196, -0.098, 17.748], [2.936, 2.383, 23.007], [4.472, 3.872, 17.878], [9.937, 2.385, 23.008], [4.925, 2.344, 19.12], [1.197, 9.441, 17.673], [1.182, 8.783, 23.434], [1.186, 4.97, 21.914], [9.772, 6.492, 19.339], [3.3, 4.905, 14.262], [2.939, 1.136, 21.419], [8.199, -0.022, 19.812], [3.083, 6.454, 19.368], [4.682, 3.53, 23.435], [6.455, 6.32, 19.221], [4.584, 8.984, 18.118], [9.94, 3.855, 21.62], [8.179, 1.093, 23.377], [1.195, 5.534, 19.728], [1.193, 6.342, 23.383], [1.185, 10.222, 21.906], [6.288, 4.813, 17.76], [2.941, 6.386, 21.427], [2.935, 9.11, 21.625], [9.936, 6.382, 21.43], [8.188, 6.342, 23.385], [1.015, 8.847, 15.819], [6.449, 1.1, 19.32], [6.435, 1.132, 21.421], [4.688, 8.779, 23.433], [6.437, 7.634, 23.012], [6.121, 9.446, 14.441], [10.004, 5.539, 17.575], [9.937, 7.638, 23.009], [4.645, 5.078, 19.795], [3.42, 0.553, 14.296], [6.434, 2.384, 23.005], [8.188, 4.972, 21.912], [4.687, 6.339, 23.389], [3.06, 0.105, 17.664], [4.643, 10.38, 19.822], [3.061, 5.361, 17.679], [6.358, 7.659, 17.598], [10.348, 8.163, 18.41], [2.4, 9.394, 12.206], [5.586, 8.153, 11.479], [1.295, 10.067, 14.04], [5.02, 0.566, 15.722], [2.914, 3.235, 11.915], [4.6, 9.052, 13.034], [6.737, 1.65, 14.774], [2.553, 2.998, 18.629], [0.618, 1.528, 14.562], [7.926, -0.05, 13.796], [9.683, 7.583, 14.883], [8.395, 4.014, 17.392], [7.672, 4.402, 12.217], [4.288, 2.66, 16.332], [2.709, 2.873, 14.724], [8.262, 9.141, 17.952], [7.91, 2.192, 18.578]]}, "notes_on_the_results": {"known_limit": "Where our DFT code holds a lanthanide's 4f shell in the core, it uses pslibrary's PAW files with an added f projector. That projector was set by agreement with VASP, so a repeat in VASP isn't wholly independent. "}, "run_times": ["melt and quench of 2 cells with the learned potential PET-MAD, 64 runs (164 atoms): 2,476 to 5,236 s each on 4 vCPUs (AMD EPYC, Intel Xeon).", "r²SCAN relaxation in VASP, 128 runs (164 atoms): 1,748 to 6,874 s each on 16 vCPUs (AMD EPYC, Intel Xeon).", "HSE06 single point in VASP, 4 runs (164 atoms): 1,313 to 2,103 s each on 16 vCPUs (AMD EPYC, Intel Xeon)."]}